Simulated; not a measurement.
{"formula": "C20S2F14", "space_group": "C2/m", "property": "refractive index and optical absorption", "method": {"name": "r²SCAN+rVV10 by independent particles, moved to HSE06's gap, without excitons, local fields, phonons or spin–orbit coupling", "program": "dft", "known_error": "In our tests on three crystals of molecules or rare-gas atoms the refractive index was 6 to 9% too high, partly because their relaxed cells are denser than the measured ones."}, "notes": ["Local fields, which are strong in a molecule or a molecular ion, would lower the index most along its bonds, and can halve the birefringence.", "The onsets rest on HSE06's gap, which is too narrow in such crystals, and leave out excitons, which lower a real edge and so take back much of that error, or reverse it. In our two tests, that gap lay 0.3 and 0.4 eV above the measured edge of absorption.", "Coordinates of k are in the reciprocal axes of the conventional cell.", "The remaining notes are on the crystal's structure and ground state.", "In a crystal of molecules, the gap in r²SCAN+rVV10 was typically 35 to 45% narrower than by G₀W₀ in our tests."], "values": {"refractive_index_at_long_wavelengths": 1.91, "electronic_permittivity": 3.64, "refractive_index_at_589_nm": 2.04, "refractive_index_at_589_nm_by_polarisation": {"along b": 1.52, "at 5° from a": 2.15, "nearly perpendicular to the ab plane": 2.37}, "birefringence_at_long_wavelengths": 0.679, "birefringence_at_589_nm": 0.857, "abbe_number": null, "onset_of_direct_absorption_at_1_per_μm_eV": 2.71, "onset_above_band_gap_eV": 0.02, "onset_of_direct_absorption_at_10_per_μm_eV": 3.21, "direct_absorption_at_589_nm_per_μm": 0, "efficiency_of_an_ideal_solar_cell_0.5_μm_thick_by_direct_absorption_percent": 8.6}, "structure": {"cell": {"a": 7.717, "b": 6.298, "c": 17.525, "beta": 97.94}, "sites": [["C", "4i", 0.0123, 0, 0.1637], ["C", "4i", 0.0128, 0, 0.9195], ["C", "4i", 0.0467, 0, 0.7047], ["C", "4i", 0.106, 0, 0.7828], ["C", "4i", 0.1314, 0, 0.3247], ["C", "4i", 0.1503, 0, 0.0517], ["C", "4i", 0.1625, 0, 0.9738], ["C", "4i", 0.1811, 0, 0.4111], ["C", "4i", 0.1917, 0, 0.1933], ["C", "4i", 0.2494, 0, 0.2719], ["S", "4i", 0.33, 0, 0.1231], ["F", "4i", 0.1656, 0, 0.6564], ["F", "4i", 0.2789, 0, 0.8045], ["F", "4i", 0.3231, 0, 0.9528], ["F", "4i", 0.3535, 0, 0.4323], ["F", "4i", 0.4223, 0, 0.2941], ["F", "8j", 0.1148, 0.172, 0.4418]], "relaxed_in": "r²SCAN+rVV10", "starting_structure": "a measured one from the Crystallography Open Database"}, "ground_state": {"method": "r²SCAN+rVV10", "program": "dft", "energy_above_hull_meV_per_atom": 222, "magnetic_order": "none"}, "notes_on_the_results": {"notes": ["Every transition is moved up by 0.56 eV, which makes the least direct gap 2.71 eV, as in HSE06. The band gap in HSE06 is 2.68 eV, and without phonons nothing is absorbed between the two.", "The transition across r²SCAN+rVV10's least direct gap, at the zone-boundary point k = (1, 0, 0), is allowed: its Kane energy 2|p|²/m is 1.02 eV, as a mean over polarisations.", "Some polarisation reaches 1 per μm at 2.71 eV, and at 3.28 eV all of them do, a spread of 0.58 eV. The first polarisation lies nearly perpendicular to the bc plane and the last at 5° from c, 82° apart.", "Up to 10 eV, the mean ε₂, smoothed by 0.1 eV, has peaks of 3.8 at 3.9 eV, 3.9 at 4.2 eV, 2.8 at 5.1 eV and 2.1 at 6.5 eV.", "The mean index rises by 0.1799 from 656 to 486 nm, for an Abbe number of 5.8, which doesn't count, since the crystal absorbs at or near those wavelengths.", "Sunlight (AM1.5G) offers 4.2 mA/cm² above the band gap of 2.68 eV, of which a film 500 nm thick on a mirror, with no reflection at its front, absorbs 3.9. With only the radiative loss of a perfect absorber with that gap, a film's efficiency would be 8.6%."]}, "run_times": {"this_property": ["HSE06 single point with band energies (36 atoms, 30 k-points, bands at 4 k-points): 35 s on 16 vCPUs (AMD EPYC).", "r²SCAN+rVV10 single point with independent-particle optics (36 atoms, 48 k-points, 24-point k-mesh for the optics, 191 bands, k·p interpolation between the k-points): 26 s on 16 vCPUs (AMD EPYC).", "r²SCAN+rVV10 single point with independent-particle optics (36 atoms, 48 k-points, 1 k-point for the optics, 49 empty bands): 20 s on 16 vCPUs (AMD EPYC).", "Together these used 22 vCPU-minutes."]}}